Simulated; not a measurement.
{"formula": "C32H36Cl2N4O4Ru", "space_group": "P-1", "property": "electric field gradients and quadrupole couplings", "method": {"name": "r²SCAN+rVV10", "program": "dft", "known_error": "In our tests on 74 crystals, 83 quadrupole couplings of various elements lay typically 10% from the measured ones, and within 25% four times in five, though small ones can be far off."}, "notes": ["The gradients are for atoms at rest. Vzz is the tensor's principal value of largest size. A coupling is the size of eQVzz/h, for the isotope's tabulated quadrupole moment Q (Stone, IAEA, INDC(NDS)-0833, 2021). A site's number counts its element's sites in the structure's order.", "Our tests had no ²H, and no ¹⁴N in a molecule. Where water or a CH₃, NH₃ or NH₄ group turns, a measured coupling is an average, and can be far smaller."], "caution": "Some of these results are doubtful; see the notes after them.", "values": {"sites": {"N1": {"Vzz_1e21_V_per_m2": -5.11, "asymmetry": 0.05, "isotope": "14N", "quadrupole_coupling_size_MHz": 2.52, "highest_NQR_line_MHz": 1.92}, "N2": {"Vzz_1e21_V_per_m2": -4.74, "asymmetry": 0.1, "isotope": "14N", "quadrupole_coupling_size_MHz": 2.34, "highest_NQR_line_MHz": 1.81}, "H1": {"Vzz_1e21_V_per_m2": 2.74, "asymmetry": 0.02, "isotope": "2H", "quadrupole_coupling_size_MHz": 0.189, "highest_NQR_line_MHz": 0.143}, "H2": {"Vzz_1e21_V_per_m2": 2.78, "asymmetry": 0.06, "isotope": "2H", "quadrupole_coupling_size_MHz": 0.192, "highest_NQR_line_MHz": 0.147}, "H3": {"Vzz_1e21_V_per_m2": 2.78, "asymmetry": 0.04, "isotope": "2H", "quadrupole_coupling_size_MHz": 0.192, "highest_NQR_line_MHz": 0.146}, "H4": {"Vzz_1e21_V_per_m2": 2.8, "asymmetry": 0.08, "isotope": "2H", "quadrupole_coupling_size_MHz": 0.193, "highest_NQR_line_MHz": 0.149}, "H5": {"Vzz_1e21_V_per_m2": 2.84, "asymmetry": 0.02, "isotope": "2H", "quadrupole_coupling_size_MHz": 0.196, "highest_NQR_line_MHz": 0.148}, "H6": {"Vzz_1e21_V_per_m2": 2.72, "asymmetry": 0.04, "isotope": "2H", "quadrupole_coupling_size_MHz": 0.188, "highest_NQR_line_MHz": 0.143}, "H7": {"Vzz_1e21_V_per_m2": 2.83, "asymmetry": 0.04, "isotope": "2H", "quadrupole_coupling_size_MHz": 0.196, "highest_NQR_line_MHz": 0.149}, "H8": {"Vzz_1e21_V_per_m2": 2.72, "asymmetry": 0.04, "isotope": "2H", "quadrupole_coupling_size_MHz": 0.188, "highest_NQR_line_MHz": 0.143}, "H9": {"Vzz_1e21_V_per_m2": 3.41, "asymmetry": 0.14, "isotope": "2H", "quadrupole_coupling_size_MHz": 0.235, "highest_NQR_line_MHz": 0.185}, "H10": {"Vzz_1e21_V_per_m2": 2.78, "asymmetry": 0.02, "isotope": "2H", "quadrupole_coupling_size_MHz": 0.192, "highest_NQR_line_MHz": 0.145}, "H11": {"Vzz_1e21_V_per_m2": 2.77, "asymmetry": 0.02, "isotope": "2H", "quadrupole_coupling_size_MHz": 0.191, "highest_NQR_line_MHz": 0.144}, "H12": {"Vzz_1e21_V_per_m2": 2.79, "asymmetry": 0.06, "isotope": "2H", "quadrupole_coupling_size_MHz": 0.193, "highest_NQR_line_MHz": 0.147}, "H13": {"Vzz_1e21_V_per_m2": 2.91, "asymmetry": 0.07, "isotope": "2H", "quadrupole_coupling_size_MHz": 0.201, "highest_NQR_line_MHz": 0.154}, "H14": {"Vzz_1e21_V_per_m2": 2.79, "asymmetry": 0.03, "isotope": "2H", "quadrupole_coupling_size_MHz": 0.193, "highest_NQR_line_MHz": 0.146}, "H15": {"Vzz_1e21_V_per_m2": 2.69, "asymmetry": 0.07, "isotope": "2H", "quadrupole_coupling_size_MHz": 0.186, "highest_NQR_line_MHz": 0.143}, "H16": {"Vzz_1e21_V_per_m2": 2.82, "asymmetry": 0.07, "isotope": "2H", "quadrupole_coupling_size_MHz": 0.195, "highest_NQR_line_MHz": 0.15}, "H17": {"Vzz_1e21_V_per_m2": 2.79, "asymmetry": 0.04, "isotope": "2H", "quadrupole_coupling_size_MHz": 0.193, "highest_NQR_line_MHz": 0.146}, "H18": {"Vzz_1e21_V_per_m2": 2.92, "asymmetry": 0.06, "isotope": "2H", "quadrupole_coupling_size_MHz": 0.202, "highest_NQR_line_MHz": 0.154}, "Ru": {"Vzz_1e21_V_per_m2": 17.1, "asymmetry": 0.55, "isotope": "101Ru", "quadrupole_coupling_size_MHz": 190, "highest_NQR_line_MHz": 54.2}, "C1": {"Vzz_1e21_V_per_m2": 3.16, "asymmetry": 0.09}, "C2": {"Vzz_1e21_V_per_m2": 2.88, "asymmetry": 0.96}, "C3": {"Vzz_1e21_V_per_m2": 0.54, "asymmetry": 0.79}, "C4": {"Vzz_1e21_V_per_m2": 3.62, "asymmetry": 0.03}, "C5": {"Vzz_1e21_V_per_m2": -2.36, "asymmetry": 0.71}, "C6": {"Vzz_1e21_V_per_m2": 0.63, "asymmetry": 0.6}, "C7": {"Vzz_1e21_V_per_m2": 3.25, "asymmetry": 0.17}, "C8": {"Vzz_1e21_V_per_m2": 5.76, "asymmetry": 0.18}, "C9": {"Vzz_1e21_V_per_m2": 2.81, "asymmetry": 0.6}, "C10": {"Vzz_1e21_V_per_m2": -1.98, "asymmetry": 0.68}, "C11": {"Vzz_1e21_V_per_m2": -3.21, "asymmetry": 0.12}, "C12": {"Vzz_1e21_V_per_m2": 0.66, "asymmetry": 0.54}, "C13": {"Vzz_1e21_V_per_m2": 2.39, "asymmetry": 0.34}, "C14": {"Vzz_1e21_V_per_m2": 2.89, "asymmetry": 0.14}, "C15": {"Vzz_1e21_V_per_m2": 2.39, "asymmetry": 0.35}, "C16": {"Vzz_1e21_V_per_m2": 1.95, "asymmetry": 0.4}, "O1": {"Vzz_1e21_V_per_m2": 15.0, "asymmetry": 0.69, "isotope": "17O", "quadrupole_coupling_size_MHz": 9.31, "highest_NQR_line_MHz": 2.59}, "O2": {"Vzz_1e21_V_per_m2": -18.0, "asymmetry": 0.26, "isotope": "17O", "quadrupole_coupling_size_MHz": 11.2, "highest_NQR_line_MHz": 3.31}, "Cl": {"Vzz_1e21_V_per_m2": 14.4, "asymmetry": 0.23, "Vzz_axis": "at 73° to the line to its nearest atom, an H", "isotope": "35Cl", "quadrupole_coupling_size_MHz": 28.5, "highest_NQR_line_MHz": 14.4}}}, "structure": {"cell": {"a": 8.543, "b": 8.813, "c": 10.109, "alpha": 91.37, "beta": 104.85, "gamma": 93.76}, "sites": [["N", "2i", 0.0527, 0.2068, 0.1093], ["N", "2i", 0.2425, 0.9897, 0.1005], ["H", "2i", 0.0161, 0.7524, 0.458], ["H", "2i", 0.0532, 0.4397, 0.8399], ["H", "2i", 0.0598, 0.8029, 0.6339], ["H", "2i", 0.1416, 0.675, 0.9876], ["H", "2i", 0.1282, 0.6299, 0.5799], ["H", "2i", 0.1547, 0.0215, 0.4389], ["H", "2i", 0.2056, 0.5696, 0.346], ["H", "2i", 0.222, 0.0533, 0.6176], ["H", "2i", 0.2405, 0.9821, 0.858], ["H", "2i", 0.2664, 0.336, 0.6215], ["H", "2i", 0.3676, 0.055, 0.5179], ["H", "2i", 0.3704, 0.3404, 0.3687], ["H", "2i", 0.3501, 0.4265, 0.9264], ["H", "2i", 0.3758, 0.5084, 0.6906], ["H", "2i", 0.4151, 0.0899, 0.2704], ["H", "2i", 0.3901, 0.8253, 0.3032], ["H", "2i", 0.4583, 0.3826, 0.5921], ["H", "2i", 0.4887, 0.3019, 0.1354], ["Ru", "1a", 0, 0, 0], ["C", "2i", 0.019, 0.4625, 0.1775], ["C", "2i", 0.0312, 0.6687, 0.9055], ["C", "2i", 0.1073, 0.7478, 0.556], ["C", "2i", 0.1632, 0.4683, 0.2803], ["C", "2i", 0.197, 0.2149, 0.2069], ["C", "2i", 0.253, 1.002, 0.5289], ["C", "2i", 0.2541, 0.3423, 0.2944], ["C", "2i", 0.2603, 0.8341, 0.5446], ["C", "2i", 0.295, 0.0907, 0.2007], ["C", "2i", 0.3476, 0.8749, 0.0915], ["C", "2i", 0.3803, 0.8385, 0.9656], ["C", "2i", 0.3885, 0.3887, 0.6683], ["C", "2i", 0.4218, 0.7991, 0.2084], ["C", "2i", 0.4348, 0.342, 0.9201], ["C", "2i", 0.4684, 0.3095, 0.7949], ["C", "2i", 0.4887, 0.728, 0.9622], ["O", "2i", 0.3147, 0.9047, 0.8476], ["O", "2i", 0.3828, 0.7696, 0.5444], ["Cl", "2i", 0.0485, 0.1265, 0.8045]], "relaxed_in": "r²SCAN+rVV10", "starting_structure": "a measured one from the Crystallography Open Database"}, "ground_state": {"method": "r²SCAN+rVV10", "program": "dft", "energy_above_hull_meV_per_atom": 177, "magnetic_order": "none"}, "notes_on_the_results": {"notes": ["By Löwdin's projections, Cl's p orbital along the axis of Vzz holds 1.69 electrons, and the two across it 1.93 each on average. These counts move charge from anions to cations, so they compare only between sites with like neighbours, and to about 0.03 electron. In our tests such counts followed large changes of a gradient, but not always those of about 10%.", "Where the asymmetry is near 1, Vzz's sign and axis say little.", "The remaining notes are on the crystal's structure and ground state.", "Its volume ends 8% smaller than in the measured structure from which it began. The calculation leaves out thermal and zero-point expansion.", "In our tests on crystals of molecules, so narrow a gap in r²SCAN+rVV10 was typically 25 to 40% narrower than HSE06's."]}, "run_times": {"this_property": ["r²SCAN+rVV10 single point with electric field gradients (79 atoms, 60 k-points): 39 s on 16 vCPUs (Intel Xeon).", "r²SCAN+rVV10 single point (79 atoms, 60 k-points): 72 s on 16 vCPUs (Intel Xeon).", "Together these used 30 vCPU-minutes."]}}